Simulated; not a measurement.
{"formula": "Mg6InGa2", "space_group": "Immm", "property": "electric field gradients and quadrupole couplings", "method": {"name": "r²SCAN", "program": "dft", "known_error": "In our tests on 74 crystals, 83 quadrupole couplings of various elements lay typically 10% from the measured ones, and within 25% four times in five, though small ones can be far off."}, "notes": ["The gradients are for atoms at rest. Vzz is the tensor's principal value of largest size. A coupling is the size of eQVzz/h, for the isotope's tabulated quadrupole moment Q (Stone, IAEA, INDC(NDS)-0833, 2021). A site's number counts its element's sites in the structure's order.", "Spin–orbit coupling is left out, which can move the gradients at and beside In. In our tests it moved some heavy elements' by next to nothing, and Bi's in Bi₂Se₃ by over half."], "caution": "Some of these results are doubtful; see the notes after them.", "values": {"sites": {"Mg1": {"Vzz_1e21_V_per_m2": 0.86, "asymmetry": 0.64, "isotope": "25Mg", "quadrupole_coupling_size_MHz": 4.15, "highest_NQR_line_MHz": 1.16}, "Mg2": {"Vzz_1e21_V_per_m2": -0.54, "asymmetry": 0.2, "isotope": "25Mg", "quadrupole_coupling_size_MHz": 2.62, "highest_NQR_line_MHz": 0.779}, "Mg3": {"Vzz_1e21_V_per_m2": -0.91, "asymmetry": 0.14, "isotope": "25Mg", "quadrupole_coupling_size_MHz": 4.38, "highest_NQR_line_MHz": 1.31}, "In1": {"Vzz_1e21_V_per_m2": -5.33, "asymmetry": 0.95, "isotope": "115In", "quadrupole_coupling_size_MHz": 99.5, "highest_NQR_line_MHz": 15.3}, "In2": {"Vzz_1e21_V_per_m2": 2.77, "asymmetry": 0.42, "isotope": "115In", "quadrupole_coupling_size_MHz": 51.7, "highest_NQR_line_MHz": 8.49}, "Ga1": {"Vzz_1e21_V_per_m2": 3.79, "asymmetry": 0.02, "Vzz_axis": "along b (towards a neighbouring Ga)", "isotope": "69Ga", "quadrupole_coupling_size_MHz": 15.7, "highest_NQR_line_MHz": 7.85}, "Ga2": {"Vzz_1e21_V_per_m2": -1.89, "asymmetry": 0.8, "Vzz_axis": "along c (towards a neighbouring Ga)", "isotope": "69Ga", "quadrupole_coupling_size_MHz": 7.83, "highest_NQR_line_MHz": 4.31}}}, "structure": {"cell": {"a": 8.805, "b": 8.781, "c": 9.953}, "sites": [["Mg", "8l", 0, 0.2074, 0.2494], ["Mg", "8m", 0.2906, 0, 0.3253], ["Mg", "8n", 0.2849, 0.1951, 0], ["In", "2a", 0, 0, 0], ["In", "2c", 0.5, 0.5, 0], ["Ga", "4g", 0, 0.346, 0], ["Ga", "4j", 0.5, 0, 0.1257]], "relaxed_in": "r²SCAN", "starting_structure": "a calculated one from the Alexandria database"}, "ground_state": {"method": "r²SCAN", "program": "dft", "energy_above_hull_meV_per_atom": 40, "magnetic_order": "none"}, "notes_on_the_results": {"notes": ["At Ga1, a coarser mesh of k-points changes the gradient by 5%.", "At Ga2, a coarser mesh of k-points changes the gradient by 9%.", "By Löwdin's projections, Ga1's p orbital along the axis of Vzz holds 0.88 electrons, and the two across it 1.25 each on average; Ga2's p orbital along the axis of Vzz holds 1.02 electrons, and the two across it 1.25 each on average. These counts move charge from anions to cations, so they compare only between sites with like neighbours, and to about 0.03 electron. In our tests such counts followed large changes of a gradient, but not always those of about 10%.", "At Mg1, Mg2, Mg3, In1 and In2, a coarser mesh of k-points may change the gradient by up to a quarter, or by 0.04 × 10²¹ V/m² where it is small.", "Where the asymmetry is near 1, Vzz's sign and axis say little."]}, "run_times": {"this_property": ["r²SCAN single point with electric field gradients, 2 runs (18 atoms): 8 s (256 k-points) and 17 s (500 k-points) on 16 vCPUs (AMD EPYC).", "r²SCAN single point (18 atoms, 256 k-points): 30 s on 16 vCPUs (Intel Xeon).", "Together these used 15 vCPU-minutes."]}}